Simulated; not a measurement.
{"material": "amorphous SiO₂/largely crystalline HfO₂ with an oxide layer of Zr", "family": "dipole layers between amorphous silica and largely crystalline hafnia", "design": {"dopant": "Zr", "codopant": null, "share": 50}, "added_cations_1e14_per_cm2": {"Zr": 7.26}, "method": "Learned potentials made this structure. NEP89 quenched the two films, and PET-MAD relaxed them, and then, with every mass set to 25 u, melted the middle of the stack at 5000 K, held it at 3200 K for 4.5 ps, cooled it to 1400 K in 9 ps and then to 100 K, and relaxed it. r²SCAN at 500 eV (PAW, Γ point, dipole correction) then relaxed it for up to 12 steps, towards 0.12 eV/Å. Atoms tagged 0 stayed where the potentials put them, and those tagged 2 moved as one body. The undoped stacks' and crystalline oxides' values were calculated beforehand in the DFT code, with the same PAW files. A threshold shift is the vacuum step of a blank, which is the same stack with a layer of HfO₂, less this stack's.", "check_against_measurements": "This method missed its check: for six elements, differences between mean shifts were 0.32 V off, where 0.25 was allowed and predicting no change gives 0.44. That supports a large change's direction, and not its size. The other quantities are unchecked. No measured shift was compared for Zr.", "limits": "There is no silicon channel, gate metal or fixed charge, and the layer was put at the interface by hand. The potentials have no explicit long-range electrostatics. PET-MAD's energies favour large dipoles more than r²SCAN's do, so it probably exaggerates differences between layers. The slab's free faces can set its gap. The melt's height is fixed by an assumed volume for each oxide, which the added thickness mostly repeats.", "note": "This is one small glass. Its step scatters from glass to glass by 0.6 to 1.2 V, depending on the layer, so only the mean of many is a prediction. A state's shares are as the DFT code divides it among the atoms, and another division would give other shares.", "zero_of_the_shifts": "The blank only adds HfO₂ to HfO₂, which should shift nothing, yet its vacuum step lies 0.26 ± 0.05 V from that of the stack with no layer, for an unknown cause. So the zero of these shifts is unsure by about that much, and those from the blank were mostly more negative than the measured ones. This layer's mean shift is negative from the blank and positive from the stack with no layer, so the calculation doesn't show which way it moves a threshold.", "threshold_shift_of_all_cells_V": {"mean": -0.075, "standard_error": 0.065, "cells": 125, "mean_from_the_stack_with_no_layer": 0.199}, "r2SCAN": {"vacuum_step_hafnia_less_silica_eV": -2.144, "slab_gap_eV": 3.753, "highest_filled_state_shares": {"O": 0.95, "Si": 0.01, "Hf": 0.03, "Zr": 0.02}, "lowest_empty_state_shares": {"O": 0.27, "Si": 0.0, "Hf": 0.06, "Zr": 0.67}, "threshold_shift_V": 0.762, "largest_force_left_eV_per_angstrom": 0.097, "dopants": {"Zr": {"effective_coordination_number": 5.37, "oxygen_bond_angstrom": 2.101, "share_of_its_oxygens_on_Si": 0.34, "share_of_its_oxygens_on_Hf": 0.59}}, "Si_O_Si_bridges": 42, "oxygens_on_one_Si": 12, "O_O_bonds": 0}, "structure_from_the_learned_potentials": {"cell_angstrom": [10.5, 10.5, 29.0], "elements": "O O O O O O O O Si O Si O O O Si O Si O O Si O Si O O Si Si Si O O O Si O O O Si O Si O O O Si O O O O O O O O Si Si Si Si O Si O O O O Si O O Si O Si O Si O O O Si Si Hf O O Hf Hf O O O O Hf O O O O O Hf O Hf O O O O Hf O O Hf O Hf O Hf O O O O O O Hf O O O O Hf Hf Hf O Hf O O Hf O O O Hf O Hf O O O Hf Hf O O Hf O Hf O O O Hf O Hf O O O O O Zr Zr Zr Zr O Zr O O O O O O O O O Zr Zr O O Zr", "tags": "001010101101101100101000000111100101010101101000101000101111001110101011212122221212212111121121211212122211222212112122112122122122112111121211111111111111111111111111", "positions_angstrom": [[5.346, 7.885, 5.584], [6.791, 5.822, 5.985], [5.935, 6.322, 11.692], [0.037, 2.566, 6.8], [3.784, 6.898, 12.631], [3.437, 4.273, 8.219], [7.934, 4.774, 12.612], [1.665, 0.792, 5.832], [2.492, 7.515, 13.341], [5.853, 0.396, 10.195], [1.586, 2.216, 6.594], [7.442, 5.174, 10.089], [10.238, 7.957, 10.279], [2.336, 8.826, 7.33], [7.11, 10.151, 9.419], [2.269, 2.94, 13.959], [7.77, 0.373, 6.433], [4.191, 5.452, 5.96], [6.281, 2.41, 11.694], [1.474, 7.513, 7.807], [3.88, 1.333, 12.145], [8.383, 5.905, 6.254], [7.542, 0.557, 8.028], [5.347, 9.317, 7.78], [9.937, 8.491, 6.044], [5.214, 8.133, 8.895], [2.143, 9.734, 5.969], [0.112, 3.757, 12.249], [5.607, 8.747, 12.844], [4.461, 8.076, 10.333], [9.077, 8.661, 11.164], [5.153, 6.782, 7.98], [8.458, 3.424, 8.12], [9.708, 3.049, 14.993], [2.932, 2.97, 9.034], [3.32, 0.966, 14.746], [5.375, 6.476, 6.383], [1.99, 6.26, 14.305], [8.534, 5.994, 7.879], [1.615, 8.058, 12.083], [9.028, 3.075, 6.622], [4.63, 7.829, 16.16], [9.942, 4.631, 9.766], [8.937, 9.77, 6.134], [1.233, 5.757, 11.216], [9.098, 7.178, 5.508], [3.725, 9.862, 5.528], [1.899, 6.135, 7.027], [8.421, 9.948, 10.382], [8.52, 4.809, 8.99], [4.999, 7.606, 11.851], [2.922, 4.879, 6.788], [5.168, 9.394, 6.152], [10.449, 7.977, 7.499], [9.23, 9.695, 15.759], [0.84, 8.941, 5.265], [6.758, 8.529, 9.371], [9.809, 9.333, 12.421], [10.398, 10.128, 14.714], [10.332, 0.166, 13.159], [6.382, 10.398, 5.719], [2.355, 1.893, 7.98], [1.132, 7.296, 10.742], [4.215, 2.391, 9.826], [5.058, 1.617, 10.992], [8.192, 1.866, 5.925], [2.714, 1.46, 13.3], [2.261, 3.598, 5.996], [1.936, 7.34, 9.335], [8.988, 4.465, 5.77], [0.625, 4.309, 10.819], [7.467, 5.91, 11.564], [3.884, 2.485, 23.31], [1.499, 0.86, 20.026], [2.595, 4.238, 23.68], [5.312, 7.774, 18.242], [1.218, 4.237, 22.21], [0.096, 9.487, 21.913], [7.876, 5.98, 21.719], [7.871, 9.482, 21.719], [9.525, 2.715, 17.975], [3.881, 9.485, 23.31], [6.819, 2.179, 17.888], [5.349, 5.986, 21.912], [5.035, 7.735, 23.731], [1.628, 5.851, 18.099], [2.622, 9.485, 21.727], [2.789, 2.596, 16.087], [9.288, 4.294, 19.923], [0.25, 4.284, 18.534], [4.096, 4.158, 19.568], [7.84, 7.734, 23.671], [2.877, 8.789, 14.248], [9.248, 1.308, 12.81], [1.218, 7.738, 22.212], [6.723, 7.692, 20.099], [2.59, 0.735, 23.681], [2.636, 9.478, 19.644], [4.004, 7.739, 19.817], [3.886, 5.985, 23.308], [7.358, 4.28, 16.515], [6.47, 4.237, 22.205], [0.901, 9.528, 18.457], [10.281, 7.738, 23.735], [5.037, 4.236, 23.732], [2.592, 7.738, 23.683], [9.226, 0.658, 19.546], [9.214, 7.875, 19.428], [9.129, 9.485, 23.302], [2.626, 5.989, 21.726], [0.099, 2.487, 21.914], [5.345, 9.487, 21.915], [1.534, 4.277, 20.132], [9.131, 2.486, 23.303], [5.396, 0.592, 18.18], [0.35, 0.962, 18.164], [5.032, 0.736, 23.734], [3.01, 2.452, 19.629], [7.839, 0.738, 23.668], [10.279, 0.736, 23.732], [0.365, 7.632, 18.063], [9.533, 5.875, 17.896], [7.842, 4.238, 23.68], [4.171, 4.26, 16.174], [6.462, 0.737, 22.202], [7.873, 2.494, 21.719], [8.018, 9.5, 19.657], [0.102, 5.988, 21.919], [10.284, 4.235, 23.734], [4.211, 2.284, 17.711], [1.216, 0.737, 22.21], [9.131, 5.984, 23.305], [6.709, 0.772, 20.045], [1.484, 7.628, 20.005], [6.465, 7.737, 22.202], [4.22, 6.013, 17.955], [2.98, 5.943, 19.677], [4.038, 0.713, 19.772], [1.557, 4.297, 16.053], [2.624, 2.483, 21.728], [8.06, 6.036, 19.56], [5.346, 2.487, 21.914], [8.066, 2.488, 19.57], [6.774, 4.221, 19.785], [1.615, 2.719, 18.118], [1.959, 7.874, 16.706], [6.662, 9.407, 18.149], [7.074, 2.268, 14.547], [8.284, 6.122, 16.081], [7.868, 2.75, 12.839], [0.505, 4.365, 14.179], [6.029, 8.845, 14.828], [1.753, 3.38, 10.097], [2.823, 6.034, 16.25], [3.896, 9.482, 18.052], [1.899, 0.732, 16.754], [8.247, 7.346, 11.658], [1.361, 0.678, 12.828], [9.272, 0.471, 16.817], [9.743, 5.742, 14.869], [7.78, 9.775, 15.071], [5.158, 10.393, 16.134], [9.482, 8.271, 16.56], [5.51, 4.222, 17.764], [3.152, 9.662, 16.011], [6.79, 6.276, 17.952], [7.02, 7.164, 15.081], [8.213, 2.4, 16.114]]}, "structure_after_r2SCAN": {"cell_angstrom": [10.5, 10.5, 29.0], "elements": "O O O O O O O O Si O Si O O O Si O Si O O Si O Si O O Si Si Si O O O Si O O O Si O Si O O O Si O O O O O O O O Si Si Si Si O Si O O O O Si O O Si O Si O Si O O O Si Si Hf O O Hf Hf O O O O Hf O O O O O Hf O Hf O O O O Hf O O Hf O Hf O Hf O O O O O O Hf O O O O Hf Hf Hf O Hf O O Hf O O O Hf O Hf O O O Hf Hf O O Hf O Hf O O O Hf O Hf O O O O O Zr Zr Zr Zr O Zr O O O O O O O O O Zr Zr O O Zr", "tags": "001010101101101100101000000111100101010101101000101000101111001110101011212122221212212111121121211212122211222212112122112122122122112111121211111111111111111111111111", "positions_angstrom": [[5.346, 7.885, 5.584], [6.791, 5.822, 5.985], [5.912, 6.456, 11.424], [0.037, 2.566, 6.8], [3.854, 7.026, 12.604], [3.437, 4.273, 8.219], [7.759, 5.008, 12.826], [1.665, 0.792, 5.832], [2.509, 7.698, 13.142], [5.898, 0.427, 10.18], [1.586, 2.216, 6.594], [7.644, 5.1, 10.269], [10.136, 7.795, 10.224], [2.336, 8.826, 7.33], [7.115, 10.156, 9.398], [2.178, 3.18, 13.593], [7.77, 0.373, 6.433], [4.191, 5.452, 5.96], [6.41, 2.57, 11.468], [1.474, 7.513, 7.807], [3.974, 1.503, 12.033], [8.383, 5.905, 6.254], [7.542, 0.557, 8.028], [5.347, 9.317, 7.78], [9.937, 8.491, 6.044], [5.214, 8.133, 8.895], [2.143, 9.734, 5.969], [-0.266, 3.742, 11.994], [5.605, 8.93, 12.597], [4.34, 8.166, 10.244], [9.09, 8.673, 11.103], [5.153, 6.782, 7.98], [8.458, 3.424, 8.12], [9.498, 3.391, 14.614], [2.932, 2.97, 9.034], [3.205, 1.231, 14.512], [5.375, 6.476, 6.383], [1.929, 6.485, 14.083], [8.534, 5.994, 7.879], [1.661, 8.113, 11.848], [9.028, 3.075, 6.622], [4.582, 8.071, 15.853], [10.088, 4.714, 9.497], [8.937, 9.77, 6.134], [1.095, 5.7, 11.359], [9.098, 7.178, 5.508], [3.725, 9.862, 5.528], [1.899, 6.135, 7.027], [8.464, 9.942, 10.294], [8.52, 4.809, 8.99], [4.986, 7.729, 11.707], [2.922, 4.879, 6.788], [5.168, 9.394, 6.152], [10.449, 7.977, 7.499], [9.216, 9.9, 15.416], [0.84, 8.941, 5.265], [6.734, 8.528, 9.414], [9.96, 9.387, 12.239], [10.478, 10.324, 14.477], [10.395, 0.288, 12.9], [6.382, 10.398, 5.719], [2.355, 1.893, 7.98], [1.053, 7.202, 10.686], [4.276, 2.422, 9.718], [5.162, 1.725, 10.885], [8.192, 1.866, 5.925], [2.69, 1.691, 13.023], [2.261, 3.598, 5.996], [1.889, 7.189, 9.32], [8.988, 4.465, 5.77], [0.547, 4.281, 10.699], [7.438, 6.03, 11.627], [3.752, 2.704, 22.923], [1.378, 1.096, 19.658], [2.463, 4.457, 23.293], [5.232, 7.992, 17.899], [1.087, 4.456, 21.824], [-0.035, 9.706, 21.527], [7.744, 6.199, 21.333], [7.739, 9.701, 21.332], [9.439, 2.916, 17.624], [3.749, 9.704, 22.924], [6.758, 2.358, 17.531], [5.218, 6.205, 21.526], [4.903, 7.954, 23.344], [1.53, 6.049, 17.726], [2.491, 9.704, 21.341], [2.689, 2.836, 15.778], [9.155, 4.517, 19.534], [0.137, 4.502, 18.147], [3.959, 4.382, 19.263], [7.709, 7.953, 23.285], [2.822, 9.041, 13.951], [9.234, 1.343, 12.588], [1.086, 7.957, 21.825], [6.6, 7.906, 19.712], [2.458, 0.954, 23.295], [2.522, 9.684, 19.262], [3.878, 7.958, 19.46], [3.755, 6.204, 22.921], [7.175, 4.443, 16.146], [6.338, 4.456, 21.818], [0.741, 9.735, 18.146], [10.149, 7.957, 23.348], [4.905, 4.455, 23.346], [2.461, 7.957, 23.297], [9.108, 0.879, 19.19], [9.096, 8.068, 19.055], [8.997, 9.704, 22.916], [2.494, 6.208, 21.34], [-0.033, 2.706, 21.527], [5.213, 9.706, 21.528], [1.39, 4.5, 19.756], [8.999, 2.705, 22.917], [5.303, 0.813, 17.842], [0.266, 1.176, 17.82], [4.901, 0.955, 23.348], [2.903, 2.673, 19.262], [7.708, 0.957, 23.281], [10.148, 0.955, 23.345], [0.266, 7.848, 17.671], [9.419, 6.07, 17.482], [7.71, 4.458, 23.294], [4.021, 4.485, 15.844], [6.33, 0.956, 21.816], [7.741, 2.713, 21.333], [7.928, 9.712, 19.275], [-0.03, 6.207, 21.532], [10.152, 4.454, 23.347], [4.146, 2.53, 17.389], [1.084, 0.956, 21.823], [8.999, 6.203, 22.919], [6.589, 0.975, 19.674], [1.366, 7.831, 19.636], [6.333, 7.956, 21.815], [4.16, 6.214, 17.635], [2.869, 6.162, 19.317], [3.915, 0.93, 19.424], [1.401, 4.493, 15.7], [2.493, 2.702, 21.341], [7.962, 6.264, 19.158], [5.215, 2.706, 21.528], [7.973, 2.696, 19.198], [6.636, 4.428, 19.371], [1.525, 2.96, 17.738], [1.933, 8.119, 16.44], [6.595, 9.623, 17.769], [7.047, 2.302, 14.219], [8.175, 6.209, 15.63], [8.018, 2.933, 12.619], [0.422, 4.668, 13.822], [6.014, 9.09, 14.552], [1.782, 3.374, 10.148], [2.747, 6.221, 15.957], [3.852, 9.698, 17.733], [1.87, 0.912, 16.53], [8.213, 7.459, 11.743], [1.389, 0.85, 12.51], [9.195, 0.682, 16.464], [9.776, 6.092, 14.51], [7.8, 9.954, 14.673], [5.104, 10.638, 15.808], [9.436, 8.496, 16.221], [5.436, 4.445, 17.436], [3.1, 9.889, 15.713], [6.715, 6.486, 17.558], [6.937, 7.358, 14.776], [8.104, 2.555, 15.781]]}, "run_times": ["melt and quench of 2 cells with the learned potential PET-MAD, 64 runs (168 atoms): 2,068 to 5,684 s each on 4 vCPUs (AMD EPYC, Intel Xeon).", "r²SCAN relaxation, 127 runs (168 atoms): 86 to 1,013 s each on 16 vCPUs (AMD EPYC, Intel Xeon).", "HSE06 single point, 4 runs (168 atoms): 453 to 601 s each on 16 vCPUs (AMD EPYC)."]}